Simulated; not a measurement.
{"film": "amorphous In–Ga–Zn oxide (In:Ga:Zn = 1:4:1)", "defect": "one added F", "method": "Plane-wave PAW DFT in our DFT code, at the one k-point (¼, ¼, ¼) and at the film's own fixed lattice. r²SCAN found the structures, with the middle of a smooth cutoff at 330 eV in the searches and then at 540 eV. HSE06, DD-PBE0 and HISS are single points at those structures, at 510 eV. DD-PBE0 has 1/ε∞ = 0.294 of exact exchange, by the film's calculated ε∞, and HISS is a double range-separated hybrid. An even number of electrons was relaxed without spin, and then tested for a lower magnetic state in r²SCAN, but not in the hybrids. \"HSE06, relaxed\" is no single point, but has each structure converged again in HSE06. At each charge DFT relaxed starting structures about the site. Where a first round of those gave a form of the wanted sort, with an even number of electrons, a learned potential proposed more. The lowest form of that sort was taken, which needn't be the lowest in the cell. Where hops were searched, it then settled, step by step, into any lower minimum that it reaches with its charge kept, either over less than 0.2 eV or, if that minimum is no hop away, by a way no higher than its lowest hop. The film wasn't annealed about it. Only the ion F⁻ was searched, between the film's atoms or in the place of an O that it pushes out. The first starts lay within about 3.5 Å of the chosen O, and were followed wherever they relaxed to. A formation energy has the Fermi level at the same method's conduction edge, counts F from ½F₂ at rest, and has Kumagai and Oba's correction for a charge's images. A site that has no such form, as one that traps nothing, has no value. Two sites that lead to one form count once. Each quantity is over the sites that have it in all the methods shown, if there are at least four, and a method that lacks over a fifth of its sites isn't shown. Any groups are by the metals about the defect's anion, or for a level or a filling about the O that was taken out.", "film's_making": "The film is modelled by 8 cubic, periodic and stoichiometric cells of 174 atoms, with no surface and no hydrogen of their own. A learned potential cooled each from a melt, at 10 K/ps from 1,900 to 700 K, at no pressure. r²SCAN relaxed the cells to zero pressure, though a cube keeps a shear stress of about 1 GPa, and aged them: it put a vacancy (neutral, and +2) or a proton at each O, or a hydride beside each metal atom, relaxed, undid that and relaxed again, and kept any form that was over 0.04 eV lower with no O–O or metal–metal bond. A wider search can still find lower ones. A sputtered or ALD film isn't made so, and its structure may differ.", "known_errors": {"levels": "At 30 sites of ten such defects in three compositions, r²SCAN's search was repeated with up to twice the starts and other random shakes. Of their 55 forms, 51 kept their energy within 0.05 eV. The other four differed by 0.3 to 0.5 eV (20 to 35% of r²SCAN's mean gap), two each way, so a search can miss a lower form. In cells four times as large, relaxed again in r²SCAN at the lower cutoff and with no new search, 55 formation energies moved by 0.13 eV, and 39 levels by 0.12 (root mean squares; both about 9% of that gap). Those of charged added O, of two holes and of two trapped electrons moved by up to 0.5. At the same structures, 16 r²SCAN levels differed in VASP by 0.04 eV, and 47 formation energies by 0.08 (root mean squares; 3 and 6% of that gap)."}, "lab_check": {"levels": "No energy or level of this defect in an amorphous film was compared with a measurement, so those and their trends with composition are unchecked. In crystals, the enthalpies of making ZnF₂ and GaF₃ from their metals' oxides and F₂, with O₂ given off, were compared with measured ones, at 298 K and with r²SCAN's harmonic modes. HSE06's were 2.5% off (0.05 eV for each F; a root mean square), within our bar of 0.2 eV, r²SCAN's and DD-PBE0's 3%, and HISS's 6%. HSE06's gap of amorphous InGaZnO₄ is 21% under measured ones, and DD-PBE0's and HISS's are 8 to 9% over."}, "density_g/cm³": 5.53, "sites": "16 in 8 cells, each an O that was chosen at random, apart from its cell's others", "of_which_had_their_hops_searched,_and_so_could_settle_lower": 16, "mean_gap_eV": {"r²SCAN": 1.81, "HSE06": 2.97, "DD-PBE0": 4.12, "HISS": 3.92, "HSE06, relaxed": 3.02}, "the formation energy at charge −1, in eV": {"sites": 16, "mean": {"r²SCAN": -3.46, "HSE06": -3.45, "DD-PBE0": -3.99, "HISS": -4.1, "HSE06, relaxed": -3.48}, "standard_deviation": {"r²SCAN": 0.31, "HSE06": 0.31, "DD-PBE0": 0.32, "HISS": 0.36, "HSE06, relaxed": 0.31}, "least": {"r²SCAN": -3.91, "HSE06": -3.94, "DD-PBE0": -4.5, "HISS": -4.68, "HSE06, relaxed": -3.98}, "most": {"r²SCAN": -3.03, "HSE06": -3.04, "DD-PBE0": -3.55, "HISS": -3.52, "HSE06, relaxed": -3.07}, "HSE06's_mean_by_the_metals": {"Ga2": "-3.28 at 3 sites", "GaZn": "-3.42 at 3 sites", "InGa": "-3.62 at 4 sites"}}}